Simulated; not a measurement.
{"formula": "LaSb3Te6", "space_group": "P2_1/m", "property": "point defect", "of": {"defect": "interstitial H"}, "method": {"name": "DD-RSH-CAM supercell at one k-point, with the atoms held where r²SCAN+rVV10 left them after a search in PBEsol, and corrected for its size", "program": "VASP 6.6.1, with our DFT code for the band gap and the permittivities, and pydefect 0.10.1 for the correction", "known_error": "Hydrogen's levels were 0.13 eV from measured ones on average in eight semiconductors."}, "notes": ["Charges from +1 to −1 were calculated, in a supercell of 60 atoms whose images lie 12.9 Å apart. There, at one mean-value k-point, away from Γ, VASP relaxed eleven defect structures with PBEsol, and then, with r²SCAN+rVV10, the best at each charge that the defect held. A relaxation stops, often at its first step in the second functional, once it is predicted to gain under 4 meV more in the first or 8 meV in the second, and that gain is counted. One that runs out of steps may have up to 50 meV left. The size correction (after Kumagai and Oba) uses a static permittivity of 23 to 55 by axis.", "Only its likeliest places were calculated, so a lower one may have been missed. Only the nearest neighbours are listed, so longer bonds may be left out.", "The remaining notes are on the crystal's structure and ground state.", "Without spin–orbit coupling, a narrow gap in r²SCAN+rVV10 of a compound of Sb, Te, Hg or Tl can be too wide as well as too narrow.", "With spin–orbit coupling a gap in r²SCAN+rVV10 is usually too narrow, so it needn't be nearer the real one than the gap without."], "caution": "The crystal's structure or ground state is in some doubt; see the notes after the results.", "values": {"host_band_gap_eV": 0.75, "stable_charges": [1, -1], "transition_levels": [{"charges": "+1/-1", "above_valence_band_eV": 0.41, "below_conduction_band_eV": 0.33}]}, "structure": {"cell": {"a": 13.04, "b": 4.298, "c": 13.028, "beta": 109.71}, "sites": [["La", "2e", 0.1941, 0.25, 0.0425], ["Sb", "2e", 0.3466, 0.25, 0.4537], ["Sb", "2e", 0.6073, 0.25, 0.1432], ["Sb", "2e", 0.9508, 0.25, 0.6917], ["Te", "2e", 0.1286, 0.25, 0.476], ["Te", "2e", 0.2346, 0.25, 0.798], ["Te", "2e", 0.5659, 0.25, 0.3867], ["Te", "2e", 0.6013, 0.25, 0.9208], ["Te", "2e", 0.756, 0.25, 0.7456], ["Te", "2e", 0.9743, 0.25, 0.1141]], "relaxed_in": "r²SCAN+rVV10", "starting_structure": "a guess, made by putting other elements into a known structure and scaling its cell"}, "ground_state": {"method": "r²SCAN+rVV10", "program": "our DFT code", "energy_above_hull_meV_per_atom": 33, "magnetic_order": "none"}, "notes_on_the_results": {"notes": ["VASP then ran DD-RSH-CAM on two of the defect's structures and on the perfect cell, with the atoms held. Those are the states that were stable in r²SCAN or might become so, and the hybrid hasn't tested any other charge. The valence-band top is the perfect cell's highest level, moved by r²SCAN's step from its k-point to the true top, and the gap of 0.7 eV is DD-RSH-CAM's by our DFT code. These values leave out spin–orbit coupling, which narrows the ground state's gap by 0.18 eV. DD-RSH-CAM's share of exact exchange falls from 100% at short range to 6% at long range, which is the inverse of the crystal's electronic permittivity, and is half way between at 0.4 Å.", "As the Fermi level rises through the gap, the defect's charge goes from +1 to −1. (+1/−1) lies 0.41 eV above the valence-band top and 0.33 eV below the conduction-band bottom. It takes more than one electron at once (negative U), and there the charge 0 lies 0.33 eV higher by a hydrogen-like estimate.", "Counting from the valence-band top, the study from r²SCAN+rVV10's energies, in HSE06's gap of 0.8 eV, has (+1/−1) at 0.39 eV. That puts (+1/−1) 0.44 eV below HSE06's conduction-band bottom.", "At a charge of +1, it has 1 Te at 1.67 Å. At a charge of −1, it has 1 Sb at 1.78 Å, and one Sb atom has moved 1.1 Å towards it.", "The remaining notes are on the crystal's structure and ground state.", "The ground state's band edges weren't searched for again with spin–orbit coupling, so its gap with that may be too wide."]}, "run_times": {"this_property": ["Our DFT code, r²SCAN DFPT permittivity and Born charges with their ground state (20 atoms, 56 k-points, 312-point k-mesh for the density and further k-points of its own for the field's response): 11 min on 32 vCPUs (Intel Xeon).", "Our DFT code, RPA@r²SCAN dielectric matrix at one q-point with its ground state (20 atoms, 2 k-points, 2,868 empty bands, 100 eV screening cutoff): 4.7 min on 16 vCPUs (Intel Xeon).", "Our DFT code, DD-RSH-CAM single point (20 atoms, 18 k-points): 4.9 min on 32 vCPUs (Intel Xeon).", "Our DFT code, DD-RSH-CAM's screened stand-in single point with band energies (20 atoms, 18 k-points, bands at 3 k-points): 3.5 min on 32 vCPUs (AMD EPYC).", "Our DFT code, r²SCAN single point (20 atoms, 18 k-points): 24 s on 4 vCPUs (AMD EPYC).", "Our DFT code, r²SCAN single point (20 atoms, 56 k-points): 14 s on 16 vCPUs (AMD EPYC).", "Our DFT code, r²SCAN single point with band energies, 5 runs (20 atoms): from 13 s (36 k-points, bands at 4 k-points) to 44 s (40 k-points, bands at 86 k-points) on 16 vCPUs, summing to 2.1 min.", "Our DFT code, HSE06 single point with band energies (20 atoms, 18 k-points, bands at 3 k-points): 3.8 min on 32 vCPUs (Intel Xeon).", "Our DFT code, r²SCAN DFPT Γ-point phonons, permittivity and Born charges with their ground state (20 atoms, 56 k-points, 312-point k-mesh for the density and further k-points of its own for the field's response): 5.5 min on 32 vCPUs (AMD EPYC).", "pydefect, finite-size charge corrections, 13 runs: 2 to 3 s each on 4 vCPUs (AMD EPYC), summing to 34 s.", "Its runs, timed or not, include those on the perfect crystal, and the semilocal search for the defect's structures."]}}